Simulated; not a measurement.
{"material": "amorphous SiO₂/largely crystalline HfO₂ with an oxide layer of 50% Mg and 50% W", "family": "dipole layers between amorphous silica and largely crystalline hafnia", "design": {"dopant": "Mg", "codopant": "W", "share": 50}, "added_cations_1e14_per_cm2": {"Mg": 3.63, "W": 3.63}, "method": "Learned potentials made this structure. NEP89 quenched the two films, and PET-MAD relaxed them, and then, with every mass set to 25 u, melted the middle of the stack at 5000 K, held it at 3200 K for 4.5 ps, cooled it to 1400 K in 9 ps and then to 100 K, and relaxed it. r²SCAN at 500 eV (PAW, Γ point, dipole correction) then relaxed it for up to 12 steps, towards 0.12 eV/Å. Atoms tagged 0 stayed where the potentials put them, and those tagged 2 moved as one body. The undoped stacks' and crystalline oxides' values were calculated beforehand in the DFT code, with the same PAW files. A threshold shift is the vacuum step of a blank, which is the same stack with a layer of HfO₂, less this stack's.", "check_against_measurements": "This method missed its check: for six elements, differences between mean shifts were 0.32 V off, where 0.25 was allowed and predicting no change gives 0.44. That supports a large change's direction, and not its size. The other quantities are unchecked. No measured shift was compared for W.", "limits": "There is no silicon channel, gate metal or fixed charge, and the layer was put at the interface by hand. The potentials have no explicit long-range electrostatics. PET-MAD's energies favour large dipoles more than r²SCAN's do, so it probably exaggerates differences between layers. The slab's free faces can set its gap. The melt's height is fixed by an assumed volume for each oxide, which the added thickness mostly repeats.", "note": "This is one small glass. Its step scatters from glass to glass by 0.6 to 1.2 V, depending on the layer, so only the mean of many is a prediction. A state's shares are as the DFT code divides it among the atoms, and another division would give other shares.", "zero_of_the_shifts": "The blank only adds HfO₂ to HfO₂, which should shift nothing, yet its vacuum step lies 0.26 ± 0.05 V from that of the stack with no layer, for an unknown cause. So the zero of these shifts is unsure by about that much, and those from the blank were mostly more negative than the measured ones. This layer's mean shift is negative from the blank and positive from the stack with no layer, so the calculation doesn't show which way it moves a threshold.", "threshold_shift_of_all_cells_V": {"mean": -0.218, "standard_error": 0.084, "cells": 128, "mean_from_the_stack_with_no_layer": 0.047}, "r2SCAN": {"vacuum_step_hafnia_less_silica_eV": -1.661, "slab_gap_eV": 3.106, "highest_filled_state_shares": {"O": 0.95, "Si": 0.02, "Hf": 0.02, "Mg": 0.0, "W": 0.0}, "lowest_empty_state_shares": {"O": 0.38, "Si": 0.0, "Hf": 0.03, "Mg": 0.0, "W": 0.59}, "threshold_shift_V": 0.247, "largest_force_left_eV_per_angstrom": 0.746, "dopants": {"Mg": {"effective_coordination_number": 4.81, "oxygen_bond_angstrom": 2.053, "share_of_its_oxygens_on_Si": 0.05, "share_of_its_oxygens_on_Hf": 0.79}, "W": {"effective_coordination_number": 4.79, "oxygen_bond_angstrom": 1.86, "share_of_its_oxygens_on_Si": 0.16, "share_of_its_oxygens_on_Hf": 0.53}}, "Si_O_Si_bridges": 45, "oxygens_on_one_Si": 6, "O_O_bonds": 0}, "structure_from_the_learned_potentials": {"cell_angstrom": [10.5, 10.5, 29.0], "elements": "O O O O O Si Si O Si Si Si O Si Si O O O Si O Si Si O O Si Si Si O O O O O Si O O O O O O O O Si O O O Si O O O O O O O O Si O O O Si Si O Si Si Si O Si O Si O O O O O Hf O O O Hf O Hf O O O O O O O Hf O O O Hf Hf O O O O Hf O O O O O O Hf Hf O Hf O Hf O O Hf O O Hf Hf O O Hf O Hf O Hf O Hf O Hf O O Hf O Hf O O Hf O O O O O O O Hf Hf O O O O O O O Mg W O W O O W Mg O Mg O O W Mg O O O", "tags": "101011000000111100101101001100010011001110100001010111001011010010110110211222221212112212212221212111111112222111222112211211122212121221211211111111111111111111111111", "positions_angstrom": [[9.505, 7.408, 10.845], [6.463, 9.793, 5.162], [7.636, 6.157, 12.201], [7.145, 3.904, 5.542], [3.573, 3.384, 12.666], [9.404, 0.749, 9.011], [5.062, 9.721, 6.0], [4.737, 3.018, 6.086], [2.286, 0.317, 6.079], [1.471, 7.931, 7.348], [6.609, 5.971, 8.435], [3.157, 4.156, 7.816], [2.261, 7.679, 10.057], [9.094, 5.939, 11.441], [1.275, 8.196, 8.895], [5.048, 5.398, 11.822], [5.326, 6.929, 8.06], [5.747, 4.28, 6.277], [10.424, 9.008, 16.331], [3.699, 2.698, 7.275], [10.318, 8.809, 11.116], [6.175, 3.789, 13.383], [3.79, 0.089, 5.443], [5.051, 3.806, 12.166], [8.681, 3.822, 6.11], [6.807, 9.943, 8.429], [9.961, 10.016, 10.008], [3.711, 8.411, 10.034], [4.597, 8.189, 5.89], [6.177, 4.528, 7.828], [0.676, 4.201, 8.454], [4.551, 1.617, 10.107], [8.748, 3.639, 7.73], [8.982, 10.395, 5.222], [9.982, 5.472, 12.726], [6.713, 6.03, 9.991], [1.889, 9.407, 6.791], [8.011, 6.479, 7.714], [9.772, 2.212, 9.649], [7.746, 0.65, 8.997], [2.134, 4.575, 9.094], [4.516, 2.015, 8.494], [6.947, 2.794, 15.903], [9.978, 0.842, 7.439], [9.97, 1.032, 5.823], [5.452, 10.163, 7.539], [8.366, 7.775, 5.4], [2.165, 3.741, 10.475], [2.732, 6.909, 7.096], [9.911, 9.335, 12.629], [0.962, 0.732, 5.215], [8.314, 5.062, 14.862], [3.106, 1.478, 10.832], [9.648, 4.514, 14.013], [9.45, 2.54, 5.463], [2.49, 1.681, 6.953], [5.635, 7.961, 11.678], [7.912, 9.303, 5.741], [5.17, 8.977, 10.463], [6.471, 8.806, 9.512], [9.066, 6.73, 6.454], [6.227, 6.45, 11.463], [4.341, 6.862, 6.751], [4.889, 5.607, 5.846], [2.42, 2.689, 11.691], [9.337, 5.275, 5.772], [9.715, 3.742, 9.056], [5.161, 0.126, 10.455], [0.046, 7.358, 6.784], [2.402, 6.082, 9.716], [9.242, 4.805, 10.235], [7.828, 9.237, 7.374], [9.57, 9.276, 22.298], [1.526, 5.773, 19.842], [4.218, 0.509, 18.307], [0.183, 0.526, 22.019], [6.902, 7.526, 23.389], [5.75, 2.276, 23.829], [4.311, 2.274, 22.309], [2.942, 9.268, 23.771], [4.009, 9.245, 20.232], [0.498, 5.776, 23.834], [1.532, 2.283, 19.724], [5.751, 5.779, 23.829], [1.695, 0.754, 17.673], [9.282, 2.316, 20.087], [6.902, 4.027, 23.394], [2.941, 5.771, 23.782], [6.408, 5.773, 16.386], [0.184, 4.024, 22.022], [9.567, 2.276, 22.301], [2.722, 7.618, 19.661], [2.905, 0.524, 21.824], [5.431, 4.024, 22.013], [2.942, 2.266, 23.787], [9.233, 3.006, 13.618], [9.569, 5.776, 22.297], [9.09, 0.376, 14.772], [0.498, 2.273, 23.838], [6.85, 9.202, 19.389], [4.275, 7.488, 18.252], [4.06, 2.377, 20.138], [9.31, 9.228, 20.153], [0.296, 2.078, 14.43], [8.001, 7.616, 19.75], [4.581, 4.13, 15.45], [8.023, 0.469, 19.632], [5.432, 7.522, 22.003], [4.313, 5.772, 22.308], [2.908, 7.512, 21.823], [8.189, 2.28, 23.766], [5.231, 5.67, 18.337], [6.381, 3.918, 18.34], [4.076, 5.621, 20.093], [1.65, 7.521, 23.408], [1.649, 4.021, 23.414], [8.158, 4.026, 21.81], [6.746, 6.014, 19.587], [2.512, 4.116, 16.139], [8.158, 0.53, 21.809], [6.899, 0.527, 23.392], [0.847, 7.89, 14.342], [2.725, 0.521, 19.669], [8.189, 9.277, 23.759], [2.64, 4.037, 19.682], [9.289, 5.777, 20.187], [5.473, 2.144, 18.597], [2.906, 4.014, 21.83], [0.499, 9.274, 23.836], [4.315, 9.272, 22.3], [9.476, 0.518, 18.23], [1.651, 0.522, 23.41], [8.482, 8.12, 14.784], [0.186, 7.527, 22.014], [7.891, 4.0, 19.732], [5.751, 9.276, 23.822], [8.19, 5.78, 23.761], [2.175, 2.271, 15.549], [8.16, 7.524, 21.807], [1.598, 9.352, 19.629], [2.533, 8.939, 16.265], [5.429, 0.526, 22.007], [10.47, 5.78, 18.462], [0.001, 2.32, 18.292], [3.809, 4.068, 17.922], [1.3, 4.126, 17.812], [1.278, 7.451, 18.025], [1.387, 8.296, 11.292], [10.431, 6.253, 16.316], [6.926, 0.933, 17.882], [5.395, 2.798, 10.916], [0.029, 9.297, 18.387], [1.338, 7.424, 16.023], [2.608, 6.146, 15.816], [6.368, 4.26, 15.191], [9.269, 4.074, 18.256], [0.617, 4.208, 14.779], [2.468, 0.302, 16.006], [8.361, 6.607, 16.141], [8.928, 7.228, 18.035], [5.113, 9.289, 18.591], [10.029, 2.214, 16.355], [1.232, 2.224, 12.614], [9.81, 9.234, 14.531], [8.277, 1.286, 16.43], [1.228, 0.12, 14.631], [4.107, 0.504, 15.553], [6.777, 2.156, 20.103]]}, "structure_after_r2SCAN": {"cell_angstrom": [10.5, 10.5, 29.0], "elements": "O O O O O Si Si O Si Si Si O Si Si O O O Si O Si Si O O Si Si Si O O O O O Si O O O O O O O O Si O O O Si O O O O O O O O Si O O O Si Si O Si Si Si O Si O Si O O O O O Hf O O O Hf O Hf O O O O O O O Hf O O O Hf Hf O O O O Hf O O O O O O Hf Hf O Hf O Hf O O Hf O O Hf Hf O O Hf O Hf O Hf O Hf O Hf O O Hf O Hf O O Hf O O O O O O O Hf Hf O O O O O O O Mg W O W O O W Mg O Mg O O W Mg O O O", "tags": "101011000000111100101101001100010011001110100001010111001011010010110110211222221212112212212221212111111112222111222112211211122212121221211211111111111111111111111111", "positions_angstrom": [[9.548, 7.329, 10.745], [6.463, 9.793, 5.162], [7.662, 6.14, 12.171], [7.145, 3.904, 5.542], [3.574, 3.346, 12.601], [9.402, 0.735, 8.991], [5.062, 9.721, 6.0], [4.737, 3.018, 6.086], [2.286, 0.317, 6.079], [1.471, 7.931, 7.348], [6.609, 5.971, 8.435], [3.157, 4.156, 7.816], [2.306, 7.645, 10.051], [9.102, 5.892, 11.384], [1.308, 8.171, 8.899], [5.047, 5.391, 11.805], [5.326, 6.929, 8.06], [5.747, 4.28, 6.277], [10.276, 8.725, 16.078], [3.699, 2.698, 7.275], [10.346, 8.746, 10.979], [6.204, 3.685, 13.229], [3.79, 0.089, 5.443], [5.04, 3.785, 12.078], [8.681, 3.822, 6.11], [6.807, 9.943, 8.429], [9.981, 9.959, 9.894], [3.75, 8.383, 10.03], [4.597, 8.189, 5.89], [6.177, 4.528, 7.828], [0.676, 4.201, 8.454], [4.58, 1.581, 10.073], [8.748, 3.639, 7.73], [8.982, 10.395, 5.222], [9.987, 5.369, 12.649], [6.709, 6.018, 9.988], [1.889, 9.407, 6.791], [8.011, 6.479, 7.714], [9.789, 2.186, 9.638], [7.743, 0.65, 8.996], [2.137, 4.554, 9.086], [4.516, 2.015, 8.494], [6.904, 2.493, 15.612], [9.978, 0.842, 7.439], [9.97, 1.032, 5.823], [5.452, 10.163, 7.539], [8.366, 7.775, 5.4], [2.164, 3.685, 10.443], [2.732, 6.909, 7.096], [9.885, 9.305, 12.442], [0.962, 0.732, 5.215], [8.282, 4.767, 14.693], [3.139, 1.416, 10.777], [9.625, 4.288, 13.825], [9.45, 2.54, 5.463], [2.49, 1.681, 6.953], [5.669, 7.952, 11.682], [7.912, 9.303, 5.741], [5.206, 8.956, 10.461], [6.496, 8.783, 9.498], [9.066, 6.73, 6.454], [6.241, 6.437, 11.462], [4.341, 6.862, 6.751], [4.889, 5.607, 5.846], [2.442, 2.612, 11.628], [9.337, 5.275, 5.772], [9.72, 3.71, 9.041], [5.207, 0.105, 10.435], [0.046, 7.358, 6.784], [2.434, 6.048, 9.721], [9.202, 4.756, 10.196], [7.828, 9.237, 7.374], [9.333, 9.029, 21.868], [1.298, 5.52, 19.504], [3.683, 0.315, 17.586], [-0.054, 0.28, 21.589], [6.665, 7.279, 22.959], [5.513, 2.029, 23.398], [4.074, 2.027, 21.879], [2.705, 9.021, 23.341], [3.808, 9.106, 19.733], [0.261, 5.53, 23.404], [1.298, 2.071, 19.392], [5.514, 5.533, 23.398], [1.198, 0.359, 17.461], [9.036, 2.052, 19.689], [6.665, 3.78, 22.964], [2.704, 5.524, 23.352], [6.342, 5.642, 16.099], [-0.053, 3.778, 21.592], [9.33, 2.03, 21.871], [2.558, 7.378, 19.257], [2.668, 0.278, 21.393], [5.194, 3.777, 21.582], [2.705, 2.02, 23.357], [9.246, 2.811, 13.307], [9.332, 5.53, 21.867], [8.945, 0.172, 14.521], [0.262, 2.027, 23.408], [6.58, 8.897, 19.01], [4.132, 7.276, 17.847], [3.835, 2.024, 19.686], [9.055, 9.012, 19.727], [0.198, 1.806, 14.23], [7.791, 7.356, 19.329], [4.54, 3.892, 15.262], [7.669, 0.186, 19.23], [5.195, 7.276, 21.573], [4.076, 5.526, 21.878], [2.671, 7.265, 21.393], [7.952, 2.033, 23.336], [5.029, 5.451, 17.922], [6.166, 3.656, 17.858], [3.856, 5.412, 19.678], [1.413, 7.275, 22.978], [1.412, 3.774, 22.984], [7.921, 3.779, 21.379], [6.542, 5.73, 19.17], [2.362, 3.91, 15.811], [7.921, 0.284, 21.379], [6.662, 0.28, 22.962], [0.798, 7.745, 14.061], [2.39, 0.261, 19.259], [7.952, 9.03, 23.329], [2.395, 3.809, 19.296], [9.063, 5.538, 19.781], [5.165, 1.952, 18.123], [2.669, 3.767, 21.4], [0.262, 9.027, 23.405], [4.078, 9.026, 21.87], [9.036, 0.309, 17.782], [1.414, 0.275, 22.98], [8.392, 7.931, 14.435], [-0.051, 7.28, 21.584], [7.668, 3.759, 19.291], [5.514, 9.029, 23.392], [7.953, 5.533, 23.331], [2.114, 1.983, 15.495], [7.923, 7.277, 21.376], [1.342, 9.043, 19.376], [2.43, 8.724, 16.064], [5.192, 0.279, 21.577], [10.284, 5.534, 18.09], [-0.226, 2.048, 17.95], [3.629, 3.794, 17.599], [1.12, 3.897, 17.468], [1.15, 7.174, 17.692], [1.408, 8.259, 11.263], [10.349, 6.029, 15.938], [6.408, 0.491, 17.486], [5.4, 2.792, 10.84], [-0.162, 9.187, 18.039], [1.262, 7.208, 15.72], [2.556, 5.95, 15.519], [6.331, 4.032, 15.045], [9.062, 3.854, 17.871], [0.605, 3.945, 14.576], [2.508, 0.088, 15.824], [8.269, 6.439, 15.776], [8.77, 6.986, 17.648], [4.91, 9.164, 18.046], [9.819, 2.032, 16.035], [1.289, 2.054, 12.534], [9.729, 9.066, 14.31], [8.059, 0.973, 16.143], [1.103, -0.108, 14.551], [4.005, 0.169, 15.003], [6.521, 1.925, 19.6]]}, "run_times": ["melt and quench of 2 cells with the learned potential PET-MAD, 64 runs (168 atoms): 2,163 to 6,279 s each on 4 vCPUs (AMD EPYC, Intel Xeon).", "r²SCAN relaxation, 128 runs (168 atoms): 108 to 1,215 s each on 16 vCPUs (AMD EPYC, Intel Xeon).", "HSE06 single point, 4 runs (168 atoms): 489 to 774 s each on 16 vCPUs (AMD EPYC)."]}